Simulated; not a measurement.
{"formula": "Ti4MnSb2", "space_group": "I4/mcm", "property": "relaxed structure and formation energy", "method": {"name": "r²SCAN", "program": "dft", "known_error": "On magnetic metals in our tests, it missed measured formation enthalpies by 0.08 eV per atom and volumes by 2% on average. Its competing phases and elements may have used any of our builds. Put on one zero, their energies agreed within 0.13 meV per atom in nine of ten, but about one magnetic run in fifty ended in another state."}, "notes": ["A learned potential took the relaxation's first steps, and DFT finished it. No distortion of lower symmetry was looked for, except any that an order of spins or orbitals brings, so the crystal may be unstable against one.", "The values with spin–orbit coupling rest on a further run, with no atom moved and the spins started along c. All the others leave it out.", "The hull is built from a list of measured and predicted phases of these elements, in the same method. Most of those were relaxed by a learned potential and then loosely by DFT, which in a few left the potential's cell as it was.", "In our tests the cohesive energies of 22 transition metals missed by 0.4 eV per atom on average, and a compound carries its elements' errors in proportion.", "The states at the Fermi level are averaged over about 0.1 eV.", "The formation energy is relative to ω-Ti (lower in r²SCAN than its usual form), antiferromagnetic δ-Mn (lower in r²SCAN than its usual form) and rhombohedral Sb.", "Our list of phases has no other structure of this formula, so none was compared.", "r²SCAN can give a metal moments that are too large, or that the real one lacks, and can choose the wrong order."], "values": {"formation_energy_eV_per_atom": -0.462, "energy_above_hull_meV_per_atom": 24, "cohesive_energy_eV_per_atom": 4.33, "band_gap_eV": 0.0, "states_at_fermi_level_per_eV_per_atom": 0.41, "unenhanced_sommerfeld_coefficient_mJ_per_K2_per_mol_of_atoms": 0.96, "density_g_per_cm3": 6.08, "volume_Å3_per_atom": 19.1, "magnetic_order": "ferrimagnetic", "kind_of_order_is_decided_in_this_method": true, "net_moment_μB_per_formula_unit": 0.91, "formation_energy_with_spin_orbit_eV_per_atom": -0.462, "band_gap_with_spin_orbit_eV": 0.0, "states_at_fermi_level_with_spin_orbit_per_eV_per_atom": 0.41, "dimensions_of_bonding": 3, "is_polar": false, "nearest_neighbours_Å": {"Mn–Mn": 2.49, "Ti–Mn": 2.58, "Ti–Sb": 2.84}, "neighbours": {"Ti": "2 Mn at 2.58 Å, 4 Sb (1 at 2.84, 1 at 2.89 and 2 at 3.02 Å) and 7 Ti at 3.02 to 3.20 Å", "Mn": "2 Mn at 2.49 Å and 8 Ti at 2.58 Å", "Sb": "8 Ti (2 at 2.84, 2 at 2.89 and 4 at 3.02 Å)"}, "shortest_distances_of_other_pairs_Å": {"Sb–Sb": 3.9}, "lowest_mixture_of_other_formulas": [{"formula": "Ti10MnSb5", "space_group": "I422", "share_of_atoms": 0.914, "formation_energy_eV_per_atom": -0.531, "structure_is_by_analogy": true}, {"formula": "Mn", "share_of_atoms": 0.086}], "energy_above_that_mixture_meV_per_atom": 24}, "structure": {"cell": {"a": 10.359, "c": 4.985}, "sites": [["Ti", "16k", 0.0826, 0.2022, 0], ["Mn", "4a", 0, 0, 0.25], ["Sb", "8h", 0.1448, 0.6448, 0]], "relaxed_in": "r²SCAN", "before_relaxation": {"source": "a calculated one, made by putting other elements into a structure from the Materials Project or the Crystallography Open Database and relaxing it with the learned potential PET-OMat", "space_group": "I4/mcm", "cell": {"a": 10.282, "c": 4.983}, "sites": [["Ti", "16k", 0.0818, 0.1975, 0], ["Mn", "4a", 0, 0, 0.25], ["Sb", "8h", 0.142, 0.642, 0]]}}, "notes_on_the_results": {"notes": ["The relaxed crystal is itself among the listed phases, one built by analogy with a form of Ti₄MnBi₂."]}, "run_times": {"relaxation_and_ground_state": ["The learned potential PET-OMat, first guess at the structure, which DFT may not use (14 atoms): 21 s on 4 vCPUs (Intel Xeon).", "r²SCAN single point, 3 runs (14 atoms, spin-polarised): from 30 s (45 k-points) to 2.4 min (160 k-points, light settings) on 4 vCPUs, summing to 5.2 min.", "r²SCAN single point (14 atoms, 192 k-points, spin-polarised, light settings): 67 s on 16 vCPUs (AMD EPYC).", "r²SCAN relaxation, 2 runs (spin-polarised): 25 s (14 atoms, 160 k-points, 6 steps) and 86 s (28 atoms, 80 k-points, 2 steps) on 16 vCPUs (AMD EPYC).", "r²SCAN relaxation, 2 runs (spin-polarised): 5 s (28 atoms, 80 k-points, 5 steps) and 7 s (56 atoms, 40 k-points, 4 steps) on one H100 GPU.", "r²SCAN single point, 12 runs: from 25 s (28 atoms, 80 k-points, spin-polarised, light settings) to 5.7 min (56 atoms, 40 k-points, spin-polarised, light settings) on 4 vCPUs, summing to 23 min.", "r²SCAN single point (28 atoms, 96 k-points, spin-polarised, light settings): 5 s on one H100 GPU.", "r²SCAN single point, 5 runs (spin-polarised): from 47 s (28 atoms, 180 k-points) to 3.0 min (56 atoms, 80 k-points) on 16 vCPUs, summing to 9.3 min.", "r²SCAN single point with band energies (14 atoms, 320 k-points, bands at 129 k-points, spin-polarised): 23 s on 16 vCPUs (AMD EPYC).", "r²SCAN single point with band energies, 2 runs (14 atoms, 320 k-points, spin-polarised): 60 s (bands at 10 k-points) and 96 s (bands at 25 k-points) on 4 vCPUs (Intel Xeon).", "r²SCAN single point with density of states (14 atoms, 81 k-points, 648-point k-mesh for the density of states, spin-polarised): 4 s on one H100 GPU.", "r²SCAN+SOC single point with density of states (14 atoms, 81 k-points, 648-point k-mesh for the density of states): 59 s on 16 vCPUs (AMD EPYC).", "Together these used 5.7 vCPU-hours and 22 s of an H100."]}}